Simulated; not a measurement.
{"formula": "K2CeThSe4", "space_group": "P2/m", "property": "relaxed structure and formation energy", "method": {"name": "r²SCAN+rVV10", "program": "our DFT code"}, "notes": ["A learned potential took the relaxation's first steps, and DFT finished it. No distortion of lower symmetry was looked for, except any that an order of spins or orbitals brings, so the crystal may be unstable against one.", "The values with spin–orbit coupling rest on a further run, with no atom moved and the spins started along c. All the others leave it out. In our tests on ThN and ThTe, the coupling raised the formation energy by 0.01 eV per atom in our DFT code, but by 0.06 and 0.03 in VASP.", "The hull is built from a list of measured and predicted phases of these elements, in the same method. Most of those were relaxed by a learned potential and then loosely by DFT, which in a few left the potential's cell as it was.", "In our tests the cohesive energies of Th to Cm missed by up to 1 eV per atom.", "The states at the Fermi level are averaged over about 0.1 eV.", "A label such as K1 counts that element's sites, in the structure's order.", "The formation energy is relative to bcc K, fcc Ce, fcc Th and trigonal Se.", "Our list of phases has no other structure of this formula, so none was compared.", "r²SCAN leaves the 4f electron of trivalent Ce at the Fermi level, which can make an insulator a metal. A partly filled 4f shell has several states in r²SCAN, and a calculation can end in one that is up to 0.1 eV per atom above the lowest.", "Thorium has no stable isotope, so this crystal is radioactive.", "r²SCAN+rVV10 can give a metal moments that are too large, or that the real one lacks, and can choose the wrong order.", "The moment on Ce is the spin alone, without the orbital moment, which opposes the spin and is usually larger."], "structure": {"cell": {"a": 7.462, "b": 4.293, "c": 7.994, "beta": 107.98}, "sites": [["K", "1a", 0, 0, 0], ["K", "1e", 0.5, 0.5, 0], ["Ce", "1f", 0, 0.5, 0.5], ["Th", "1g", 0.5, 0, 0.5], ["Se", "2m", 0.2465, 0, 0.718], ["Se", "2n", 0.2659, 0.5, 0.2818]], "relaxed_in": "r²SCAN+rVV10", "before_relaxation": {"source": "a calculated one from the Alexandria database", "space_group": "P2/m", "cell": {"a": 7.478, "b": 4.313, "c": 8.15, "beta": 107.73}, "sites": [["K", "1a", 0, 0, 0], ["K", "1e", 0.5, 0.5, 0], ["Ce", "1f", 0, 0.5, 0.5], ["Th", "1g", 0.5, 0, 0.5], ["Se", "2m", 0.2435, 0, 0.7138], ["Se", "2n", 0.2668, 0.5, 0.2861]]}}, "values": {"formation_energy_eV_per_atom": -1.896, "energy_above_hull_meV_per_atom": 35, "cohesive_energy_eV_per_atom": 4.82, "band_gap_eV": 0.0, "states_at_fermi_level_per_eV_per_atom": 0.65, "unenhanced_sommerfeld_coefficient_mJ_per_K2_per_mol_of_atoms": 1.52, "density_g_per_cm3": 5.22, "volume_Å3_per_atom": 30.44, "magnetic_order": "antiferromagnetic", "kind_of_order_is_decided_in_this_method": true, "net_moment_μB_per_formula_unit": 0.0, "formation_energy_with_spin_orbit_eV_per_atom": -1.895, "band_gap_with_spin_orbit_eV": 0.0, "states_at_fermi_level_with_spin_orbit_per_eV_per_atom": 0.65, "dimensions_of_bonding": 3, "is_polar": false, "nearest_neighbours_Å": {"Th–Se": 2.94, "Ce–Se": 3.01, "K–Se": 3.25}, "neighbours": {"K1": "6 Se (4 at 3.29 and 2 at 3.32 Å) [KSe₆ octahedron, angles 81 to 99°]", "K2": "6 Se (2 at 3.25 and 4 at 3.26 Å) [KSe₆ octahedron, angles 81 to 99°]", "Ce": "6 Se (4 at 3.01 and 2 at 3.02 Å) [CeSe₆ octahedron, angles 87 to 93°]", "Th": "6 Se (2 at 2.94 and 4 at 2.97 Å) [ThSe₆ octahedron]", "Se1": "1 Th at 2.94 Å, 2 Ce at 3.01 Å and 3 K (2 at 3.26 and 1 at 3.32 Å)", "Se2": "2 Th at 2.97 Å, 1 Ce at 3.02 Å and 3 K (1 at 3.25 and 2 at 3.29 Å)"}, "lowest_mixture_of_other_formulas": [{"formula": "KCeSe2", "space_group": "R-3m", "share_of_atoms": 0.5, "formation_energy_eV_per_atom": -2.028, "structure_is_by_analogy": true}, {"formula": "K2ThSe3", "space_group": "C2/m", "share_of_atoms": 0.25, "formation_energy_eV_per_atom": -1.852, "structure_is_from": "Alexandria"}, {"formula": "KTh2Se3", "space_group": "P6_3/mmc", "share_of_atoms": 0.25, "formation_energy_eV_per_atom": -1.817, "structure_is_by_analogy": true}], "energy_above_that_mixture_meV_per_atom": 35}, "notes_on_the_results": {"notes": ["Through its 6 Se, Ce shares edges with 2 Ce and 4 Th. Through its 6 Se, Th shares edges with 4 Ce and 2 Th. That count leaves out K."], "on_the_method": {"known_error": "On compounds with a large volume per atom in our tests, it missed measured formation enthalpies by 0.06 eV per atom and volumes by 1.7% on average. Its competing phases and elements may have used any of our builds. Put on one zero, their energies agreed within 0.13 meV per atom in nine of ten, but about one magnetic run in fifty ended in another state."}}, "run_times": {"relaxation_and_ground_state": ["The learned potential PET-MAD, first guess at the structure, which DFT may not use (8 atoms): 16 s on 4 vCPUs (Intel Xeon).", "Our DFT code, r²SCAN+rVV10 single point (8 atoms, 36 k-points, spin-polarised): 81 s on 4 vCPUs (Intel Xeon).", "Our DFT code, r²SCAN+rVV10 single point, 19 runs (spin-polarised): from 28 s (8 atoms, 200 k-points, light settings) to 2.5 min (16 atoms, 200 k-points) on 16 vCPUs (Intel Xeon), summing to 23 min.", "Our DFT code, r²SCAN+rVV10 relaxation (8 atoms, 168 k-points, spin-polarised, 6 steps): 3.2 min on 16 vCPUs (Intel Xeon).", "Our DFT code, r²SCAN+rVV10 single point (8 atoms, 200 k-points, light settings): 26 s on 4 vCPUs (Intel Xeon).", "Our DFT code, r²SCAN+rVV10 single point with band energies (16 atoms, 200 k-points, bands at 162 k-points, spin-polarised): 5.3 min on 16 vCPUs (Intel Xeon).", "Our DFT code, r²SCAN+rVV10 single point with density of states (16 atoms, 40 k-points, 320-point k-mesh for the density of states, spin-polarised): 96 s on 16 vCPUs (Intel Xeon).", "Our DFT code, r²SCAN+rVV10+SOC single point with density of states (16 atoms, 40 k-points, 320-point k-mesh for the density of states): 17 min on 16 vCPUs (Intel Xeon).", "Together these used 13 vCPU-hours."]}}